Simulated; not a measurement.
{"formula": "YSi2", "space_group": "P6/mmm", "property": "core-level binding energy in X-ray photoemission", "of": {"line": "Y 3d5/2"}, "method": {"name": "HSE06 without the valence electrons' spin–orbit coupling, with a core electron lifted to the Fermi level on one atom in a supercell of 81 atoms, and the valence electrons relaxed (ΔSCF)", "program": "dft", "known_error": "In our tests without moments, this calculation in HSE06 put 15 measured lines of elements past Ti too low by 0.4 to 2.8 eV, so only differences between one element's crystals should be set against measurements."}, "notes": ["The energies are the calculation's own, with no measured line to set their scale. In the supercell, the DFT code's search for a lower state of the electrons was off. Satellites, vibrations and surfaces are left out.", "The remaining notes are on the crystal's structure and ground state.", "A real form can lie above another if it is made at high pressure or temperature. DFT can also misrank two forms, as r²SCAN puts rutile above anatase, and hcp Co above bcc."], "structure": {"cell": {"a": 4.066, "c": 4.002}, "sites": [["Y", "1a", 0, 0, 0], ["Si", "2d", "1/3", "2/3", 0.5]], "relaxed_in": "r²SCAN", "starting_structure": "a calculated one from the Materials Project"}, "values": {"binding_energy_from_the_fermi_level_eV": 155.29, "counted_from": "the Fermi level"}, "ground_state": {"method": "r²SCAN", "program": "dft", "energy_above_hull_meV_per_atom": 96, "magnetic_order": "none"}, "notes_on_the_results": {"notes": ["The same calculation in plain r²SCAN gives 156.64 eV. Part of that difference is the core's own, and alike in all of the element's crystals.", "The remaining notes are on the crystal's structure and ground state.", "Another structure of this formula, one from the Materials Project in space group I4_1/amd, lies 17 meV per atom below the crystal."]}, "run_times": {"this_property": ["HSE06 single point (3 atoms, 9×9×9 k-mesh): 16 s on 16 vCPUs (AMD EPYC).", "HSE06 ΔSCF core-level binding energy from a ground state and a spin-polarised core-hole run (81 atoms, 3×3×3 k-mesh): 41 min on 32 vCPUs (Intel Xeon).", "r²SCAN single point (3 atoms, 9×9×9 k-mesh): 3 s on 4 vCPUs (AMD EPYC).", "r²SCAN ΔSCF core-level binding energy from a ground state and a spin-polarised core-hole run (81 atoms, 3×3×3 k-mesh): 60 s on 16 vCPUs (AMD EPYC).", "Together these used 22 vCPU-hours."]}}